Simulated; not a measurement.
{"formula": "YCuSe2", "space_group": "C2/m", "property": "point defect", "of": {"defect": "Se vacancy", "site": ["Se", "4i", 0.3805, 0, 0.7058]}, "method": {"name": "r²SCAN supercell at one k-point, searched from several starting structures in PBEsol, corrected for its size, and set against HSE06's band edges", "program": "VASP 6.6.1, with our DFT code for the band edges and the permittivity, and pydefect 0.10.1 for the correction", "known_error": "Seven anion vacancies' levels were 0.6 eV from measured ones on average; formation energies were 0.5 eV off for Schottky and Frenkel pairs, nearly all in halides, and a like calculation of neutral oxygen vacancies was 0.8 eV off."}, "notes": ["Only the nearest neighbours are listed, so longer bonds may be left out.", "The remaining notes are on the crystal's structure and ground state.", "r²SCAN puts Cu's and Ag's filled d levels too high, so such a compound's gap is typically 0.6 to 1.1 eV too narrow, and can close."], "caution": "Some of these results are doubtful; see the notes after them.", "structure": {"cell": {"a": 14.556, "b": 4.07, "c": 7.088, "beta": 117.98}, "sites": [["Y", "4i", 0.2496, 0, 0.255], ["Cu", "4i", 0.0642, 0, 0.4056], ["Se", "4i", 0.1267, 0, 0.7954], ["Se", "4i", 0.3805, 0, 0.7058]], "relaxed_in": "r²SCAN", "starting_structure": "a guess, made by putting other elements into another crystal's structure, and relaxing or resizing it with learned potentials"}, "values": {"host_band_gap_eV": 1.97, "stable_charges": [2, 0], "further_charges_may_be_stable": true, "transition_levels": [{"charges": "+2/0", "above_valence_band_eV": 0.79, "below_conduction_band_eV": 1.18}], "formation_energy_with_fermi_level_at_valence_band_top_eV": {"+2": 1.66, "+1": 2.56, "0": 3.24}, "formation_energy_with_fermi_level_in_mid_gap_eV": 3.24, "growth_for_these_energies": {"favours_the_defect": "most", "chemical_potentials_from_elements_at_0_K_eV": {"Se": -0.48}, "in_equilibrium_with": ["elemental Cu", "solid Cu₃Se₂ from the Materials Project"]}, "capture_of_a_carrier": {"charge_before": 2, "captures": "electron", "zero_phonon_line_eV": 1.07, "relaxation_energy_eV": 0.44, "mean_phonon_energy_meV": 15, "huang_rhys_factor": 29.2, "classical_barrier_to_nonradiative_capture_eV": 0.23, "emission_peak_if_radiative_eV": 0.63, "emission_width_at_300_K_eV": 0.36}}, "ground_state": {"method": "r²SCAN", "program": "our DFT code", "energy_above_hull_meV_per_atom": 3, "magnetic_order": "none"}, "notes_on_the_results": {"notes": ["Charges from +2 to 0 were calculated, in a supercell of 48 atoms whose images lie 9.6 Å apart. There, at one mean-value k-point, away from Γ, VASP relaxed seven defect structures with PBEsol, and then, with r²SCAN, the best at each charge that the defect held. A relaxation stops, often at its first step in the second functional, once it is predicted to gain under 4 meV more in the first or 8 meV in the second, and that gain is counted. One that runs out of steps may have up to 50 meV left. The size correction (after Kumagai and Oba) uses a static permittivity of 11.2 to 15.9 by axis. Of two sites it is on the one that is lowest at a charge of +2, by 0.17 eV in PBEsol. Its other charges were started only there, and on another site its levels may differ.", "Aligned by the mean electrostatic potential, HSE06's valence-band top lies 0.46 eV below r²SCAN's, and its conduction-band bottom 0.09 eV above r²SCAN's, whose gap is 1.42 eV with the supercell's settings. Unless it is said below, a deep level stays put while those edges move, so its depth changes by that edge's shift.", "The level (+2/0) takes more than one electron at once (negative U), and there the charge +1 lies 0.11 eV higher.", "At a charge of +2, its 2 nearest Cu (at first 2.45 Å away) move about 0.75 Å outwards, and its 3 nearest Y (at first 2.85 to 2.88 Å away) move about 0.3 Å outwards. At a charge of 0, one Cu atom nearby moves 1.0 Å towards the site, and then has 2 Cu at 2.45 to 3.09 Å, 2 Se at 2.60 to 2.74 Å and 2 Y at 2.96 to 3.27 Å, while one other Cu atom moves 0.7 Å towards the site.", "These energies put the crystal 3 meV per atom above its competing phases of other formulas, which is within the functional's error, so it is taken as level with them, which narrows the chemical potentials' range or fixes them.", "At a charge of +2 the defect can capture an electron from the conduction-band bottom, which frees 1.07 eV. The atoms then move, by 5.1 amu^½ Å in mass-weighted distance, and give 0.44 eV to phonons, so the emission peaks at 0.63 eV. Of that relaxation, 0.08 eV is the correction for the cell's size, mostly for the ions' polarisation beyond it. The motion and its forces are only those within the cell. By the forces that set off that motion, the phonons' mean energy is 15 meV, and so the Huang–Rhys factor is 29. That makes the band 0.19 eV wide at half its height in the cold, and 0.36 eV at 300 K. The two states' parabolas cross 0.23 eV up, which is the classical barrier to capture without light. Any error in HSE06's gap passes into these energies. This capture is at the level (+2/+1), 0.90 eV above the valence-band top and 1.07 eV below the conduction-band bottom. That isn't among the levels above, since the state at a charge of +1 misses being stable by 0.11 eV where it comes nearest. In that state, with one unpaired electron and 69% of the atoms' spin on three Y, its 2 nearest Cu (at first 2.45 Å away) move about 0.5 Å outwards, and its 3 nearest Y (at first 2.85 to 2.88 Å away) move about 0.1 Å outwards. Stiff modes rule the phonons' mean energy, so the Huang–Rhys factor is a lower bound. In our tests in GaN, this method's emission peaks were 0.15 to 0.9 eV too low.", "No run was made at a negative charge, since the search stops where PBEsol shows no level of the defect's own for more electrons, so such a state isn't ruled out."]}, "run_times": {"this_property": ["Our DFT code, r²SCAN single point (8 atoms, 48 k-points): 8 s on 4 vCPUs (Intel Xeon).", "Our DFT code, HSE06 single point with band energies (8 atoms, 108 k-points, bands at 2 k-points): 66 s on 16 vCPUs (AMD EPYC).", "Our DFT code, r²SCAN single point with band energies (8 atoms, 108 k-points, bands at 4 k-points): 11 s on 4 vCPUs (Intel Xeon).", "Our DFT code, r²SCAN DFPT Γ-point phonons, permittivity and Born charges with their ground state (8 atoms, 135 k-points, further k-points of its own for the field's response): 59 s on 16 vCPUs (AMD EPYC).", "pydefect, finite-size charge corrections, 9 runs: 2 to 3 s each on 4 vCPUs (AMD EPYC), summing to 20 s.", "Its runs, timed or not, include those on the perfect crystal, and any on an element, but not those behind its hull of competing phases."]}}